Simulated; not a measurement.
{"formula": "SrTcO3", "space_group": "Pm-3m", "property": "altermagnetism and spin splitting", "method": {"name": "r²SCAN", "program": "dft", "known_error": "Its classing of a given order agreed with a second analysis for all 137 antiferromagnets in our tests, so it is as sure as the calculated order and structure."}, "notes": ["In the calculated order, spins are opposed in all of the Tc–Tc pairs at 3.96 Å and in none at 5.60 Å. The real crystal's pattern can be another.", "The remaining notes are on the crystal's structure and ground state.", "A real form can lie above another if it is made at high pressure or temperature. DFT can also misrank two forms, as r²SCAN puts rutile above anatase, and hcp Co above bcc.", "r²SCAN can choose the wrong magnetic order, or give one to a crystal that really has none."], "caution": "The crystal's structure or ground state is in some doubt; see the notes after the results.", "values": {"is_altermagnet": false, "largest_spin_moment_within_a_sphere_μB": 1.46}, "measured": ["Measured on SrTcO3 (Pnma): ordered moment 2.13 μB (for Tc, at a low temperature).", "Measured on SrTcO3 (perovskite, Pnma): ordered moment 1.9 μB (powder, for Tc, earlier experiment)."], "structure": {"cell": {"a": 3.962}, "sites": [["Sr", "1a", 0, 0, 0], ["Tc", "1b", 0.5, 0.5, 0.5], ["O", "3c", 0, 0.5, 0.5]], "relaxed_in": "r²SCAN", "starting_structure": "a calculated one from the Materials Project"}, "ground_state": {"method": "r²SCAN", "program": "dft", "energy_above_hull_meV_per_atom": 10, "magnetic_order": "antiferromagnetic"}, "notes_on_the_results": {"notes": ["It isn't an altermagnet, since a translation takes one spin's atoms to the other's, which makes the two spins' bands the same at every k-point. None of the orders that were searched is one.", "The remaining notes are on the crystal's structure and ground state.", "The crystal lies 10 meV per atom above another structure of this formula, one from the Materials Project in space group Pnma.", "Without a U, the gap in r²SCAN of a compound with moments on an open d shell can be several times too narrow."]}}